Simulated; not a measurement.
{"material": "amorphous SiO₂/largely crystalline HfO₂ with an oxide layer of 50% Be and 50% V, at 10.9×10¹⁴ cations/cm²", "family": "thinner and thicker dipole layers between amorphous silica and largely crystalline hafnia", "design": {"dopant": "V", "codopant": "Be", "share": 50, "cations": 12}, "added_cations_1e14_per_cm2": {"Be": 5.44, "V": 5.44}, "method": "Learned potentials made this structure. NEP89 quenched the two films, and PET-MAD relaxed them, and then, with every mass set to 25 u, melted the middle of the stack at 5000 K, held it at 3200 K for 4.5 ps, cooled it to 1400 K in 9 ps and then to 100 K, and relaxed it. r²SCAN at 500 eV (PAW, Γ point, dipole correction) then relaxed it for up to 12 steps, towards 0.12 eV/Å. Atoms tagged 0 stayed where the potentials put them, and those tagged 2 moved as one body. The undoped stacks' and crystalline oxides' values were calculated beforehand in the DFT code, with the same PAW files. A threshold shift is the vacuum step of a blank, which is the same stack with a layer of HfO₂, less this stack's. The blank's layer has as many cations as this one. What HSE06 adds to the blank is taken from a blank with eight. No cell was tested for whether bonds still join the silica to the hafnia.", "check_against_measurements": "At this dose the method failed its check. With La, Al and Y, mean shifts from the blank were 0.37 V off, where predicting no shift gives 0.29, though the three came out in the measured order. From the stack with no layer, which wasn't the check's zero, they were 0.20 V off. The measured values were interpolated or scaled from other doses, and the other elements and quantities are unchecked at this one. No measured shift was compared for Be. No measured shift was compared for V.", "limits": "There is no silicon channel, gate metal or fixed charge, and the layer was put at the interface by hand. The potentials have no explicit long-range electrostatics. PET-MAD's energies favour large dipoles more than r²SCAN's do, so it probably exaggerates differences between layers. The slab's free faces can set its gap. The melt's height is fixed by an assumed volume for each oxide, which the added thickness mostly repeats.", "note": "This is one small glass. Its step scatters from glass to glass by 0.6 to 1.2 V, depending on the layer, so only the mean of many is a prediction. A state's shares are as the DFT code divides it among the atoms, and another division would give other shares.", "zero_of_the_shifts": "The blank only adds HfO₂ to HfO₂, which should shift nothing, yet its vacuum step lies 0.41 ± 0.05 V from that of the stack with no layer, for an unknown cause. So the zero of these shifts is unsure by about that much, and those from the blank were mostly more negative than the measured ones. This layer's mean shift is negative from the blank and positive from the stack with no layer, so the calculation doesn't show which way it moves a threshold.", "threshold_shift_of_all_cells_V": {"mean": -0.042, "standard_error": 0.078, "cells": 124, "mean_from_the_stack_with_no_layer": 0.357}, "r2SCAN": {"vacuum_step_hafnia_less_silica_eV": -2.279, "slab_gap_eV": 1.531, "highest_filled_state_shares": {"Si": 0.03, "O": 0.94, "Hf": 0.0, "V": 0.0, "Be": 0.03}, "lowest_empty_state_shares": {"Si": 0.01, "O": 0.27, "Hf": 0.01, "V": 0.71, "Be": 0.0}, "threshold_shift_V": 0.35, "largest_force_left_eV_per_angstrom": 0.102, "dopants": {"Be": {"effective_coordination_number": 3.13, "oxygen_bond_angstrom": 1.589, "share_of_its_oxygens_on_Si": 0.44, "share_of_its_oxygens_on_Hf": 0.31}, "V": {"effective_coordination_number": 3.98, "oxygen_bond_angstrom": 1.732, "share_of_its_oxygens_on_Si": 0.26, "share_of_its_oxygens_on_Hf": 0.39}}, "Si_O_Si_bridges": 41, "oxygens_on_one_Si": 15, "O_O_bonds": 0}, "structure_from_the_learned_potentials": {"cell_angstrom": [10.5, 10.5, 30.0], "elements": "Si Si O O Si O O Si O Si Si Si O O O O Si Si O O O O Si O O O O O Si O Si O O O O O Si O Si O Si O O O O O O O O O Si O Si Si Si Si O Si O O O O O Si Si O O O O O O Si O Hf O Hf O O O O O O O O O Hf O Hf Hf O O O O O O Hf Hf O Hf Hf O O O O O O Hf Hf O Hf Hf Hf O O Hf O Hf O O Hf O Hf O O Hf Hf O Hf O O O O O O Hf O O O O Hf O Hf O O O V O O Be O V O Be Be O Be O O Be O O O O V V O Be O O V O O O O O V O", "tags": "011000010001101000101101010110100101011010111000000101110001111011010101222121111121211212211212111121122221112122212222222212112221112211221111111111111111111111111111111111111", "positions_angstrom": [[4.136, 7.156, 6.336], [7.064, 0.894, 11.749], [4.051, 7.389, 14.883], [8.192, 3.64, 8.654], [0.783, 10.255, 5.988], [3.46, 0.611, 9.02], [5.888, 6.121, 8.554], [2.693, 6.618, 10.774], [10.328, 5.417, 7.933], [1.398, 2.364, 6.481], [1.23, 7.497, 5.907], [6.549, 5.444, 11.731], [2.932, 2.054, 16.109], [1.045, 3.868, 6.057], [3.52, 2.634, 10.527], [9.166, 0.664, 8.853], [3.33, 0.616, 7.412], [4.938, 7.411, 8.951], [2.592, 7.049, 12.367], [4.761, 0.127, 6.873], [0.74, 3.913, 17.22], [9.812, 5.836, 12.977], [5.347, 4.935, 7.532], [3.114, 0.352, 11.678], [4.253, 4.158, 8.442], [8.217, 0.994, 12.875], [7.31, 9.97, 7.089], [8.021, 4.866, 10.844], [8.866, 1.77, 14.124], [4.71, 5.647, 6.217], [8.301, 3.373, 10.218], [0.608, 2.029, 7.862], [0.932, 1.259, 5.352], [1.174, 1.091, 10.184], [3.703, 7.352, 7.895], [2.955, 5.046, 10.613], [5.804, 9.42, 7.157], [5.508, 4.474, 10.866], [1.601, 7.033, 18.082], [8.168, 1.87, 6.707], [10.428, 1.641, 9.301], [9.794, 10.191, 6.584], [4.57, 9.018, 12.741], [6.978, 7.033, 11.058], [1.332, 6.867, 9.952], [0.265, 6.257, 5.464], [1.03, 7.616, 7.536], [5.348, 8.243, 6.089], [2.071, 10.156, 7.006], [5.714, 8.797, 8.661], [7.937, 3.423, 7.081], [9.825, 2.783, 10.306], [8.584, 0.428, 7.331], [2.787, 1.202, 10.354], [4.119, 4.067, 10.098], [7.515, 8.437, 11.867], [6.418, 3.913, 6.904], [10.377, 4.962, 6.37], [2.784, 7.264, 5.479], [4.097, 7.377, 10.333], [9.222, 0.931, 17.562], [7.299, 2.171, 10.757], [8.755, 5.38, 15.256], [0.256, 6.779, 8.701], [4.251, 0.122, 12.801], [7.116, 8.416, 13.406], [2.973, 2.084, 6.783], [9.337, 7.217, 9.269], [0.846, 8.879, 5.137], [2.417, 2.755, 18.76], [8.918, 4.305, 6.126], [8.781, 4.862, 13.729], [3.578, 0.295, 24.799], [10.198, 7.293, 23.336], [6.064, 2.043, 23.036], [8.488, 5.562, 20.726], [6.062, 5.542, 23.043], [4.669, 3.812, 21.202], [7.838, 1.74, 15.355], [6.988, 5.485, 19.26], [9.074, 7.95, 11.683], [10.125, 0.759, 14.558], [0.812, 9.041, 23.043], [2.147, 3.825, 20.968], [0.81, 5.544, 23.049], [9.501, 5.203, 17.034], [10.4, 1.995, 19.452], [2.285, 2.044, 24.428], [3.296, 9.113, 20.727], [8.826, 3.792, 24.804], [8.787, 2.048, 22.84], [3.682, 0.506, 14.265], [9.888, 0.213, 21.191], [3.54, 2.05, 22.844], [4.695, 7.242, 21.096], [10.197, 3.793, 23.333], [3.33, 2.048, 20.67], [9.628, 5.137, 19.119], [5.855, 7.245, 19.32], [8.737, 1.991, 20.75], [6.062, 9.042, 23.04], [0.454, 6.636, 17.072], [9.943, 3.796, 21.213], [3.538, 9.041, 22.847], [3.576, 3.792, 24.802], [8.784, 5.542, 22.847], [2.284, 5.542, 24.432], [0.526, 0.112, 18.818], [2.204, 7.39, 21.239], [8.535, 9.068, 20.748], [2.284, 9.041, 24.431], [5.948, 0.33, 19.297], [8.826, 0.295, 24.794], [8.825, 7.293, 24.806], [7.533, 9.041, 24.428], [10.007, 7.3, 21.097], [10.201, 0.293, 23.327], [6.385, 3.792, 24.854], [3.535, 5.542, 22.846], [7.535, 2.044, 24.424], [3.575, 7.292, 24.801], [4.95, 0.293, 23.329], [6.387, 0.295, 24.854], [1.135, 3.791, 24.86], [0.684, 3.865, 19.538], [7.533, 5.541, 24.431], [2.144, 0.291, 20.205], [6.05, 3.76, 19.699], [1.138, 0.294, 24.854], [1.135, 7.295, 24.863], [6.385, 7.293, 24.856], [9.63, 8.406, 14.172], [8.464, 7.059, 17.518], [1.682, 5.845, 19.295], [4.947, 3.792, 23.328], [8.787, 9.039, 22.846], [7.432, 3.799, 21.131], [3.022, 7.105, 17.367], [0.813, 2.045, 23.04], [4.948, 7.291, 23.33], [8.261, 3.528, 17.249], [3.235, 5.619, 20.798], [7.365, 2.192, 19.241], [6.451, 0.842, 17.414], [4.674, 9.122, 19.288], [7.895, 1.827, 17.14], [4.809, 2.055, 19.313], [3.556, 4.54, 16.946], [4.226, 7.813, 16.492], [1.399, 8.354, 19.1], [0.045, 9.624, 15.058], [4.003, 9.538, 16.468], [0.905, 7.449, 20.422], [9.722, 7.32, 12.93], [7.426, 7.368, 20.81], [8.622, 6.809, 10.506], [5.581, 0.967, 12.407], [5.337, 7.009, 17.344], [4.147, 5.917, 17.637], [4.47, 5.466, 19.178], [7.207, 9.864, 11.143], [7.348, 0.215, 20.775], [9.287, 3.28, 13.73], [8.389, 8.684, 17.492], [4.143, 7.397, 13.223], [5.23, 6.244, 12.645], [8.015, 8.559, 14.563], [1.762, 0.21, 17.256], [7.702, 9.04, 15.986], [2.439, 3.314, 17.118], [4.541, 0.324, 21.21], [1.727, 9.487, 14.938], [10.143, 9.297, 16.64], [9.519, 9.261, 18.998], [7.108, 8.963, 18.753], [2.914, 0.107, 15.878], [7.251, 4.967, 13.146]]}, "structure_after_r2SCAN": {"cell_angstrom": [10.5, 10.5, 30.0], "elements": "Si Si O O Si O O Si O Si Si Si O O O O Si Si O O O O Si O O O O O Si O Si O O O O O Si O Si O Si O O O O O O O O O Si O Si Si Si Si O Si O O O O O Si Si O O O O O O Si O Hf O Hf O O O O O O O O O Hf O Hf Hf O O O O O O Hf Hf O Hf Hf O O O O O O Hf Hf O Hf Hf Hf O O Hf O Hf O O Hf O Hf O O Hf Hf O Hf O O O O O O Hf O O O O Hf O Hf O O O V O O Be O V O Be Be O Be O O Be O O O O V V O Be O O V O O O O O V O", "tags": "011000010001101000101101010110100101011010111000000101110001111011010101222121111121211212211212111121122221112122212222222212112221112211221111111111111111111111111111111111111", "positions_angstrom": [[4.136, 7.156, 6.336], [7.097, 0.858, 11.738], [4.059, 7.388, 14.864], [8.192, 3.64, 8.654], [0.783, 10.255, 5.988], [3.46, 0.611, 9.02], [5.888, 6.121, 8.554], [2.698, 6.616, 10.766], [10.328, 5.417, 7.933], [1.398, 2.364, 6.481], [1.23, 7.497, 5.907], [6.568, 5.419, 11.718], [3.001, 2.07, 16.082], [1.045, 3.868, 6.057], [3.517, 2.631, 10.53], [9.166, 0.664, 8.853], [3.33, 0.616, 7.412], [4.938, 7.411, 8.951], [2.601, 7.044, 12.366], [4.761, 0.127, 6.873], [0.791, 3.932, 17.186], [9.845, 5.811, 12.979], [5.347, 4.935, 7.532], [3.127, 0.348, 11.676], [4.253, 4.158, 8.442], [8.232, 0.934, 12.887], [7.31, 9.97, 7.089], [8.041, 4.849, 10.841], [8.883, 1.753, 14.105], [4.71, 5.647, 6.217], [8.324, 3.357, 10.21], [0.608, 2.029, 7.862], [0.932, 1.259, 5.352], [1.176, 1.072, 10.186], [3.703, 7.352, 7.895], [2.974, 5.049, 10.621], [5.804, 9.42, 7.157], [5.521, 4.449, 10.867], [1.643, 7.054, 18.065], [8.168, 1.87, 6.707], [10.439, 1.629, 9.294], [9.794, 10.191, 6.584], [4.588, 9.001, 12.724], [6.984, 7.012, 11.056], [1.334, 6.861, 9.955], [0.265, 6.257, 5.464], [1.03, 7.616, 7.536], [5.348, 8.243, 6.089], [2.071, 10.156, 7.006], [5.714, 8.797, 8.661], [7.937, 3.423, 7.081], [9.848, 2.782, 10.295], [8.584, 0.428, 7.331], [2.788, 1.199, 10.35], [4.126, 4.059, 10.096], [7.537, 8.404, 11.863], [6.418, 3.913, 6.904], [10.377, 4.962, 6.37], [2.784, 7.264, 5.479], [4.097, 7.382, 10.335], [9.248, 0.912, 17.528], [7.337, 2.144, 10.763], [8.792, 5.322, 15.245], [0.256, 6.779, 8.701], [4.28, 0.107, 12.772], [7.154, 8.383, 13.407], [2.973, 2.084, 6.783], [9.337, 7.216, 9.266], [0.846, 8.879, 5.137], [2.482, 2.784, 18.724], [8.918, 4.305, 6.126], [8.805, 4.832, 13.706], [3.631, 0.328, 24.775], [10.25, 7.326, 23.311], [6.117, 2.076, 23.011], [8.54, 5.589, 20.697], [6.114, 5.575, 23.018], [4.727, 3.852, 21.176], [7.856, 1.787, 15.341], [7.049, 5.508, 19.232], [9.093, 7.912, 11.676], [10.135, 0.76, 14.591], [0.865, 9.074, 23.019], [2.198, 3.848, 20.944], [0.863, 5.577, 23.024], [9.551, 5.22, 17.018], [10.449, 2.017, 19.423], [2.338, 2.077, 24.403], [3.346, 9.14, 20.703], [8.879, 3.825, 24.78], [8.84, 2.081, 22.816], [3.734, 0.5, 14.249], [9.943, 0.241, 21.171], [3.593, 2.083, 22.819], [4.755, 7.267, 21.067], [10.25, 3.826, 23.308], [3.38, 2.079, 20.639], [9.684, 5.155, 19.1], [5.91, 7.272, 19.273], [8.796, 2.015, 20.72], [6.115, 9.075, 23.016], [0.498, 6.647, 17.053], [10.001, 3.827, 21.186], [3.591, 9.074, 22.822], [3.628, 3.825, 24.778], [8.837, 5.575, 22.823], [2.336, 5.575, 24.408], [0.576, 0.133, 18.779], [2.261, 7.418, 21.231], [8.589, 9.098, 20.732], [2.336, 9.074, 24.406], [5.989, 0.348, 19.281], [8.879, 0.328, 24.77], [8.878, 7.326, 24.781], [7.585, 9.074, 24.404], [10.073, 7.334, 21.081], [10.253, 0.326, 23.303], [6.438, 3.824, 24.829], [3.588, 5.575, 22.821], [7.587, 2.077, 24.4], [3.628, 7.325, 24.776], [5.003, 0.326, 23.305], [6.44, 0.328, 24.829], [1.188, 3.824, 24.835], [0.743, 3.882, 19.51], [7.585, 5.574, 24.406], [2.202, 0.323, 20.164], [6.111, 3.783, 19.681], [1.19, 0.327, 24.829], [1.188, 7.328, 24.839], [6.437, 7.326, 24.832], [9.688, 8.395, 14.15], [8.516, 7.098, 17.497], [1.734, 5.872, 19.279], [5.0, 3.825, 23.304], [8.839, 9.072, 22.821], [7.488, 3.825, 21.11], [3.063, 7.129, 17.351], [0.865, 2.078, 23.016], [5.0, 7.324, 23.305], [8.338, 3.524, 17.281], [3.283, 5.649, 20.774], [7.425, 2.21, 19.227], [6.464, 0.891, 17.407], [4.719, 9.142, 19.264], [7.931, 1.841, 17.119], [4.862, 2.085, 19.302], [3.607, 4.566, 16.927], [4.253, 7.82, 16.453], [1.443, 8.377, 19.085], [0.083, 9.62, 15.05], [4.031, 9.552, 16.454], [0.968, 7.48, 20.41], [9.773, 7.295, 12.906], [7.485, 7.401, 20.765], [8.625, 6.781, 10.488], [5.613, 0.944, 12.392], [5.383, 7.034, 17.304], [4.192, 5.945, 17.611], [4.518, 5.504, 19.149], [7.235, 9.83, 11.137], [7.398, 0.24, 20.754], [9.307, 3.248, 13.663], [8.448, 8.725, 17.47], [4.155, 7.379, 13.204], [5.245, 6.226, 12.645], [8.079, 8.547, 14.537], [1.785, 0.244, 17.209], [7.799, 9.088, 15.948], [2.492, 3.339, 17.075], [4.59, 0.35, 21.183], [1.758, 9.514, 14.906], [10.222, 9.249, 16.639], [9.567, 9.282, 18.982], [7.153, 9.001, 18.716], [2.966, 0.13, 15.845], [7.272, 4.947, 13.137]]}, "run_times": ["melt and quench of 2 cells with the learned potential PET-MAD, 64 runs (177 atoms): 2,160 to 5,797 s each on 4 vCPUs (AMD EPYC, Intel Xeon).", "r²SCAN relaxation, 128 runs (177 atoms): 133 to 955 s each on 16 vCPUs (AMD EPYC, Intel Xeon).", "HSE06 single point, 4 runs (177 atoms): 702 to 1,275 s each on 16 vCPUs (AMD EPYC, Intel Xeon)."]}